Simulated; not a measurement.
{"formula": "Ba3CmSe7", "space_group": "Imm2", "property": "relaxed structure and formation energy", "method": {"name": "r²SCAN+rVV10", "program": "dft", "known_error": "On compounds of Pa to Cm in our tests, with or without rVV10, it missed over 50 measured formation enthalpies by 0.07 to 0.08 eV per atom and 147 volumes by 2.2% on average."}, "notes": ["DFT took every step of the relaxation. No distortion of lower symmetry was looked for, except any that an order of spins or orbitals brings, so the crystal may be unstable against one.", "The values with spin–orbit coupling rest on a further run, with no atom moved and the spins started along c. All the others leave it out. With Pa to Cm we haven't tested the coupling's effect on the formation energy against measurement, and it can differ much between functionals and between programs.", "The hull is built from a list of measured and predicted phases of these elements, in the same method. Most of those were relaxed by a learned potential and then loosely by DFT, which in a few left the potential's cell as it was.", "In our tests the cohesive energies of Th to Cm missed by up to 1 eV per atom.", "The density takes Cm's mass number as 247.", "The states at the Fermi level are averaged over about 0.1 eV.", "A label such as Ba1 counts that element's sites, in the structure's order.", "Our list of phases has no other structure of this formula, so none was compared.", "Nearly all the compounds of Cm from which the hull is built are copies of like elements' compounds, so a missing competing phase is likelier than usual.", "Curium has no stable isotope, so this crystal is radioactive."], "caution": "Some of these results are doubtful; see the notes after them.", "values": {"formation_energy_eV_per_atom": -1.743, "energy_above_hull_meV_per_atom": 77, "cohesive_energy_eV_per_atom": 4.45, "band_gap_eV": 0.0, "states_at_fermi_level_per_eV_per_atom": 0.51, "unenhanced_sommerfeld_coefficient_mJ_per_K2_per_mol_of_atoms": 1.21, "density_g_per_cm3": 5.87, "volume_Å3_per_atom": 31.16, "magnetic_order": "ferromagnetic", "kind_of_order_is_decided_in_this_method": true, "net_moment_μB_per_formula_unit": 6.0, "formation_energy_with_spin_orbit_eV_per_atom": -1.739, "band_gap_with_spin_orbit_eV": 0.0, "states_at_fermi_level_with_spin_orbit_per_eV_per_atom": 0.55, "dimensions_of_bonding": 3, "is_polar": true, "nearest_neighbours_Å": {"Se–Se": 2.36, "Cm–Se": 2.94, "Ba–Se": 3.26}, "neighbours": {"Ba1": "9 Se at 3.31 to 3.36 Å", "Ba2": "9 Se at 3.26 to 3.90 Å", "Cm": "8 Se at 2.94 to 3.09 Å", "Se1": "2 Cm at 2.95 Å (156° apart) and 3 Ba (2 at 3.27 and 1 at 3.36 Å)", "Se2": "1 Se at 2.38 Å, 1 Cm at 2.98 Å and 3 Ba (1 at 3.32 and 2 at 3.33 Å)", "Se3": "1 Cm at 2.94 Å and 4 Ba (2 at 3.26, 1 at 3.29 and 1 at 3.33 Å)", "Se4": "1 Se at 2.36 Å, 1 Cm at 3.09 Å and 5 Ba (2 at 3.31, 1 at 3.61 and 2 at 3.90 Å)"}, "lowest_mixture_of_other_formulas": [{"formula": "BaSe3", "space_group": "P-42_1m", "share_of_atoms": 0.455, "formation_energy_eV_per_atom": -1.266, "structure_is_from": "the Materials Project"}, {"formula": "BaCm2Se4", "space_group": "Pnma", "share_of_atoms": 0.318, "formation_energy_eV_per_atom": -2.2, "structure_is_by_analogy": true}, {"formula": "BaSe", "space_group": "Fm-3m", "share_of_atoms": 0.227, "formation_energy_eV_per_atom": -2.395, "structure_is_from": "the Materials Project"}], "energy_above_that_mixture_meV_per_atom": 77}, "structure": {"cell": {"a": 5.782, "b": 12.414, "c": 9.551}, "sites": [["Ba", "2a", 0, 0, 0], ["Ba", "4d", 0, 0.2587, 0.2896], ["Cm", "2b", 0, 0.5, 0.9157], ["Se", "2a", 0, 0, 0.3522], ["Se", "4c", 0.2944, 0, 0.7017], ["Se", "4d", 0, 0.2646, 0.9448], ["Se", "4d", 0, 0.4048, 0.6164]], "relaxed_in": "r²SCAN+rVV10", "before_relaxation": {"source": "a guess, made by putting other elements into another crystal's structure, with its cell estimated from like compounds, by learned potentials and a fit to DFT's volumes", "space_group": "Imm2", "cell": {"a": 5.848, "b": 12.583, "c": 9.602}, "sites": [["Ba", "2a", 0, 0, 0], ["Ba", "4d", 0, 0.2602, 0.2886], ["Cm", "2b", 0, 0.5, 0.909], ["Se", "2a", 0, 0, 0.3558], ["Se", "4c", 0.2966, 0, 0.696], ["Se", "4d", 0, 0.2689, 0.9436], ["Se", "4d", 0, 0.4049, 0.6188]]}}, "notes_on_the_results": {"notes": ["Through its 9 Se, Ba1 shares faces with 6 Ba and 2 Cm, edges with 2 Ba, and corners with 4 Ba and 4 Cm. Through its 9 Se, Ba2 shares faces with 3 Ba and 3 Cm, edges with 7 Ba, and corners with 3 Ba and 1 Cm. Through its 8 Se, Cm shares faces with 8 Ba, and corners with 6 Ba and 2 Cm.", "The formation energy is relative to bcc Ba, antiferromagnetic distorted double hcp Cm and trigonal Se.", "The relaxed crystal is itself among the listed phases, one built by analogy with a form of Ba₃ThSe₇.", "Its Fermi level lies about 0.4 eV below a gap of about 0.8 eV, with 1 hole between them for every 11 atoms.", "r²SCAN+rVV10 can choose the wrong magnetic order in a metal."]}, "run_times": {"relaxation_and_ground_state": ["r²SCAN+rVV10 single point (11 atoms, 32 k-points, spin-polarised): 3.5 min on 4 vCPUs (Intel Xeon).", "r²SCAN+rVV10 single point, 11 runs (spin-polarised): from 49 s (22 atoms, 72 k-points, light settings) to 86 min (44 atoms, 96 k-points) on 16 vCPUs, summing to 1.9 h.", "r²SCAN+rVV10 relaxation (11 atoms, 135 k-points, spin-polarised, 7 steps): 7.5 min on 16 vCPUs (Intel Xeon).", "r²SCAN+rVV10 single point with band energies, 3 runs (11 atoms, 384 k-points, spin-polarised): from 2.7 min (bands at 10 k-points) to 4.2 min (bands at 139 k-points) on 16 vCPUs (Intel Xeon), summing to 9.9 min.", "r²SCAN+rVV10 single point with density of states (11 atoms, 75 k-points, 600-point k-mesh for the density of states, spin-polarised): 3.0 min on 16 vCPUs (Intel Xeon).", "r²SCAN+rVV10+SOC single point with density of states (11 atoms, 75 k-points, 600-point k-mesh for the density of states): 21 min on 16 vCPUs (Intel Xeon).", "Together these used 41 vCPU-hours."]}}